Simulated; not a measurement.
{"formula": "YCo2GeB", "space_group": "I4mm", "property": "plasma frequency and Fermi velocity", "method": {"name": "r²SCAN", "program": "The DFT code and BoltzTraP2 26.3.1", "known_error": "In our tests on 28 metals, its plasma frequencies missed the measured ones by 13% in the median and were mostly too high, most of all in the magnets Fe and FeSn, at 1.7 and 2.6 times the measured."}, "notes": ["BoltzTraP2 interpolated the bands from 264 irreducible k-points. The sums over the Fermi surface are at 300 K, without spin–orbit coupling. The plasma frequency is Drude's, unscreened. All electrons are taken to have one mean free path λ, which isn't calculated. Correlations that make electrons heavier are left out.", "The remaining notes are on the crystal's structure and ground state.", "r²SCAN puts the magnetic metals Cr, Fe and Co too low in energy beside many of their compounds, so one that has been made can seem unstable, most of all where that element is among its competing phases."], "structure": {"cell": {"a": 3.716, "c": 9.754}, "sites": [["Y", "2a", 0, 0, 0], ["Co", "4b", 0, 0.5, 0.2235], ["Ge", "2a", 0, 0, 0.3631], ["B", "2a", 0, 0, 0.6366]], "relaxed_in": "r²SCAN", "starting_structure": "a calculated one from the Open Quantum Materials Database"}, "values": {"plasma_frequency_eV": 4.42, "rms_fermi_velocity_1e5_m_per_s": 4.61, "resistivity_times_mean_free_path_1e-16_ohm_m2": 12.4, "lowest_plasma_frequency_eV": 3.6, "highest_plasma_frequency_eV": 5.73, "resistivity_times_mean_free_path_along_best_axis_1e-16_ohm_m2": 7.33, "resistivity_times_mean_free_path_along_worst_axis_1e-16_ohm_m2": 18.8}, "ground_state": {"method": "r²SCAN", "program": "dft", "energy_above_hull_meV_per_atom": 68, "magnetic_order": "none"}, "notes_on_the_results": {"notes": ["The plasma frequency is 3.60 eV in the ab plane and 5.73 along c, with a root mean square of 4.42. On their own k-mesh, these sums have 0.47 states per eV and atom at the Fermi level.", "The resistivity times λ is 18.8 × 10⁻¹⁶ Ω m² in the ab plane and 7.33 along c, with a harmonic mean of 12.4."]}, "run_times": {"this_property": ["r²SCAN single point with band energies, 3 runs (5 atoms, 800 k-points): from 10 s (bands at 108 k-points) to 19 s (bands at 264 k-points) on 4 vCPUs (AMD EPYC), summing to 47 s.", "BoltzTraP2, band interpolation and Boltzmann transport, 2 runs (5 atoms, 5 bands): 5 s (108 irreducible k-points) and 5 s (264 irreducible k-points) on 4 vCPUs (Intel Xeon).", "Together these used 3.8 vCPU-minutes."]}}